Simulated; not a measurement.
{"formula": "SmSbTe", "space_group": "P4/nmm", "property": "surface energy and work function", "of": {"face": "(1 0 0)", "termination": "half a plane of SmSbTe, with SmSbTe at 2.14 Å beneath it as cut"}, "method": {"name": "r²SCAN+rVV10 on a slab", "program": "our DFT code", "known_error": "In our r²SCAN tests, work functions were 0.2 eV too low on average and up to 0.7 (37 faces of 16 crystals), and five elements' mean surface energies within 21% of measurement; compounds' are untested."}, "notes": ["The surface stress is rough: in our test on one face of a metal, it went from 0.8 to 1.9 N/m with the mesh and the thickness.", "The cut leaves half of one plane on each side, and a face that ends in a whole plane can have very different values.", "The cut breaks 9.9 Sm–Te (3.18 Å), 7.4 Sm–Sb (3.37 Å) and 5.0 Sb–Sb (3.03 Å) bonds per nm², for the two new faces together.", "The slab is bare and stoichiometric. A learned potential (PET-OMat) chose its cut and starting positions, from which r²SCAN+rVV10 relaxed it. A reconstruction may have been missed, and no other thickness was tried.", "The values leave out spin–orbit coupling.", "The remaining notes are on the crystal's structure and ground state.", "Sm is calculated as trivalent, with its 4f electrons held in the core, so their moment and levels are left out. Its PAW file is pslibrary's, regenerated with an added f projector that was set by agreement with VASP.", "Sm's empty 4f level may really lie below the conduction band, and narrow the gap.", "The ground state's values with spin–orbit coupling are our DFT code's without it, plus the changes that VASP finds in r²SCAN, since our DFT code can't add it with our PAW files that hold 4f electrons in the core."], "structure": {"origin_choice": 2, "cell": {"a": 4.285, "c": 9.423}, "sites": [["Sm", "2c", 0.25, 0.25, 0.2758], ["Sb", "2a", 0.75, 0.25, 0], ["Te", "2c", 0.25, 0.25, 0.6234]], "relaxed_in": "r²SCAN+rVV10", "starting_structure": "a calculated one from the Materials Project", "slab": {"atoms": 48, "thickness_A": 17.1, "surface_cell": {"a": 8.57, "b": 9.42, "gamma": 90.0}}}, "values": {"surface_energy_J_per_m2": 1.01, "work_function_eV": 4.26, "tensile_surface_stress_averaged_over_directions_N_per_m": 0.9, "outer_atoms_move_out_from_slab_middle_A": {"Sm": -0.38, "Sb": -0.11, "Te": 0.1}}, "ground_state": {"method": "r²SCAN+rVV10", "program": "our DFT code", "energy_above_hull_meV_per_atom": 0, "magnetic_order_without_4f_moments": "none"}, "notes_on_the_results": {"notes": ["Another cut of this face gives 0.97 J/m²."]}, "run_times": {"this_property": ["The learned potential PET-OMat, first guess at the structure, which DFT may not use (6 atoms): 11 s on 4 vCPUs (AMD EPYC).", "The learned potential PET-OMat, screening and relaxations of candidate slabs, 3 runs (at most 128 atoms): from 35 s (1 face) to 1.8 min (12 faces) on 16 vCPUs, summing to 3.0 min.", "Our DFT code, r²SCAN+rVV10 relaxation in a fixed cell, 4 runs (cell with vacuum): from 14 s (12 atoms, 81 k-points, 4 steps) to 2.4 min (48 atoms, 20 k-points, 6 steps) on 16 vCPUs (AMD EPYC), summing to 4.5 min.", "Our DFT code, r²SCAN+rVV10 single point, 6 runs: from 12 s (12 atoms, 169 k-points, cell with vacuum) to 2.6 min (48 atoms, 42 k-points, cell with vacuum) on 16 vCPUs (AMD EPYC), summing to 4.9 min.", "Our DFT code, r²SCAN+rVV10 single point, 2 runs (6 atoms): 17 s (1,183 k-points) and 30 s (1,248 k-points) on 4 vCPUs (AMD EPYC).", "Our DFT code, r²SCAN+rVV10 single point with band energies, 2 runs (24 atoms, 78 k-points, bands at 21 k-points, cell with vacuum): 50 to 63 s each on 16 vCPUs (AMD EPYC).", "Together these used 3.9 vCPU-hours.", "These runs were for 4 cuts of its faces together."]}}